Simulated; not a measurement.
{"title": "SiH₂Cl₂(g) → SiH₂Cl* + Cl*, at the two atoms of one dimer (bare Si and bare Si) on otherwise H-covered Si(001)-2×1, with one P atom in the nearest like top site that isn't bonded to the site", "sort": "dissociative adsorption", "process": "epitaxy on Si from the vapour, or its doping, pretreatment or contamination", "equation": "SiH₂Cl₂(g) → SiH₂Cl* + Cl*", "surface": "H-covered Si(001)-2×1, with one P atom in the nearest like top site that isn't bonded to the site: rows of dimers, eight to a cell. Each dangling bond bears H, except on P and at the reacting site. The site is the two atoms of one dimer (Si and Si), which are bare. What it costs to uncover a site isn't counted. In the equation, * marks a group on the surface.", "molecules": ["dichlorosilane"], "series": [{"series": "dissociative adsorption, as a guest atom changes (reaction: SiH₂Cl₂(g) → SiH₂Cl* + Cl*; crystal: Si; face: (001)-2×1; cover of the other sites: H; at the two atoms of one dimer (bare Si and bare Si))", "what_changes": "a guest atom", "here": "with one P atom in the nearest like top site that isn't bonded to the site"}, {"series": "dissociative adsorption, as the reaction changes (crystal: Si; face: (001)-2×1; cover of the other sites: H; a guest atom: with one P atom in the nearest like top site that isn't bonded to the site; at the two atoms of one dimer (bare Si and bare Si))", "what_changes": "the reaction", "here": "SiH₂Cl₂(g) → SiH₂Cl* + Cl*"}], "method": {"slab": "The slab has 7 atomic layers, and was built at the bulk's r²SCAN+rVV10 lattice constants. Its lowest two layers are held, as is the underside's ending of H. The top's reconstruction and cover were chosen, and weren't tested against others. For this record DFT relaxed all but the 64 held atoms of the slab's 157 (Si₁₁₁PH₄₅), in a periodic cell of 15.37 by 15.37 Å at 90° (2.36 nm²) that is 27.5 Å high.", "dft": "Plane-wave PAW DFT in our DFT code, with a cutoff of 510 eV (around which the plane waves fade out), the single k-point (0.25, 0.25), Gaussian smearing of 0.02 eV and a dipole correction. Each gas is one molecule in a box, at the same cutoff. Structures were converged on r²SCAN+rVV10's own forces, to 0.03 eV/Å unless a doubt says otherwise, by our optimiser, in which a learned potential only chooses the next point. Each energy is then a single point with a search for lower electronic states, magnetic ones included. The values in HSE06-D3(BJ), rev-vdW-DF2 and RPBE are such single points on r²SCAN+rVV10's structures, and not those methods' own minima or saddles. RPBE has no dispersion term, so can put a state that dispersion binds, as it does a large adsorbed molecule, far too high.", "search": "Paths were searched with the potential PET-MAD (PET-MAD-S 1.6, learned from r²SCAN without spin), with D3(BJ) added. From 2 choices of reacting atoms it relaxed 112 poses with the bonds half made, tried to climb from 16 of them to saddles, and drove the bonds from 10 other starts, and found 10 paths, repeats included. 4 of the lowest paths were then tried in DFT. The record gives one that runs downhill from the gas if there is one, and otherwise the lowest, preferring those without side reactions. Each saddle has a negative curvature in DFT, and was followed down on both sides. A lower path, or another reaction altogether, may exist. Any barrier between the gas and the path's start wasn't searched for in DFT.", "zero_point_terms": "They are harmonic, from the vibrations of 11 atoms at and around the reacting bonds, with all the others held. Each is for r²SCAN+rVV10's own states, and needn't suit a method whose value is between others.", "warnings": "The optimiser's points go through the program's interface for dynamics, which can warn of a trajectory's energy whenever the search jumps to an unrelated structure. A real change of electronic state at a given structure shows against its single point, and is then listed as a doubt."}, "known_errors": ["This sort of step missed our check against measurements. Against 3 measured activation energies of hydrides' and HCl's sticking on Si(001) and Ge(001), with zero-point terms added and the lowest of our mechanisms for each, r²SCAN+rVV10 was off by 0.33 eV on average (98% of their mean size), and too low in each. On the same structures the error was 0.26 eV (77%) in HSE06-D3(BJ), 0.21 eV (62%) in rev-vdW-DF2, 0.19 eV (57%) in RPBE. An apparent activation energy of sticking is only a rough measure of the saddle's energy from the gas.", "In 94 random steps of this kind, a second search with two to four times the tries found a path more than 0.1 eV lower, or one with no barrier, in 6, where barriers averaged 1.0 eV. Six slower ones hadn't ended, and neither search can find a mechanism that wasn't among its routes.", "On our structures, mostly of non-metals, VASP's single points repeated 133 of r²SCAN+rVV10's barriers to 0.008 eV on average (1% of their mean size), and 159 reaction energies to 0.012 eV (1%). A finer k-mesh moved such values by under 0.01 eV on average (under 1%), and by 0.17 eV at most.", "Energies are electronic ones, extrapolated to no smearing, with no zero-point, thermal or entropy terms and no spin–orbit coupling. They hold for this slab and coverage, and the slab's size wasn't varied for this case."], "reacting_bonds": {"site_and_mechanism": "SiH₂Cl goes to a surface Si atom and Cl to the other", "bonds_to_form": ["Si158–Si12", "Cl159–Si11"], "bonds_to_break": ["Si158–Cl159"]}, "outcome": "One saddle was found on the path.", "values": [{"quantity": "barrier", "definition": "The energy of the saddle less that of the path's start.", "eV": {"r²SCAN+rVV10": 0.06, "HSE06-D3(BJ)": 0.03, "rev-vdW-DF2": 0.09, "RPBE": 0.08}, "agreement": "The slab's 3 methods with dispersion span 0.06 eV.", "zero_point_term_to_add_eV": {"r²SCAN+rVV10": -0.01}}, {"quantity": "saddle's energy from the gas", "definition": "The energy of the saddle less that of the reactants apart. It's negative where the saddle lies below the gas's level.", "eV": {"r²SCAN+rVV10": -0.34, "HSE06-D3(BJ)": -0.52, "rev-vdW-DF2": -0.32, "RPBE": 0.18}, "agreement": "The slab's 3 methods with dispersion agree on the sign, and span 0.20 eV, or 59% of r²SCAN+rVV10's value. RPBE, without dispersion, has the opposite sign to r²SCAN+rVV10.", "zero_point_term_to_add_eV": {"r²SCAN+rVV10": 0.0}}, {"quantity": "reverse barrier", "definition": "The energy of the saddle less that of the path's end.", "eV": {"r²SCAN+rVV10": 2.06, "HSE06-D3(BJ)": 2.06, "rev-vdW-DF2": 1.93, "RPBE": 1.86}, "agreement": "The slab's 3 methods with dispersion span 0.13 eV, or 6% of r²SCAN+rVV10's value.", "zero_point_term_to_add_eV": {"r²SCAN+rVV10": -0.02}}, {"quantity": "largest rise", "definition": "Each method's own largest rise from one state to a later one, between the reactants and the products, among the states that it calculated. In r²SCAN+rVV10 it's from the path's start to the saddle.", "eV": {"r²SCAN+rVV10": 0.06, "HSE06-D3(BJ)": 0.03, "rev-vdW-DF2": 0.09, "RPBE": 0.18}, "agreement": "The slab's 3 methods with dispersion span 0.06 eV.", "zero_point_term_to_add_eV": {"r²SCAN+rVV10": -0.01}}, {"quantity": "adsorption energy", "definition": "The energy of the path's start less that of the reactants apart. It's negative where the gas binds, before it reacts. Only places near the reacting sites were searched.", "eV": {"r²SCAN+rVV10": -0.4, "HSE06-D3(BJ)": -0.55, "rev-vdW-DF2": -0.41, "RPBE": 0.11}, "agreement": "The slab's 3 methods with dispersion agree on the sign, and span 0.15 eV, or 38% of r²SCAN+rVV10's value. RPBE, without dispersion, has the opposite sign to r²SCAN+rVV10.", "zero_point_term_to_add_eV": {"r²SCAN+rVV10": 0.01}}, {"quantity": "reaction energy", "definition": "The energy of the path's end less that of the reactants apart. It's negative where the step releases energy. The product is the minimum in which this path ends, and may not be the lowest.", "eV": {"r²SCAN+rVV10": -2.41, "HSE06-D3(BJ)": -2.58, "rev-vdW-DF2": -2.25, "RPBE": -1.68}, "agreement": "The slab's 3 methods with dispersion agree on the sign, and span 0.33 eV, or 14% of r²SCAN+rVV10's value. RPBE, without dispersion, has the same sign as r²SCAN+rVV10.", "zero_point_term_to_add_eV": {"r²SCAN+rVV10": 0.02}}], "rate_constants": {"about": "log₁₀ of rates in s⁻¹ over one saddle at one site, by harmonic transition-state theory. Each takes its method's energies, and r²SCAN+rVV10's quantum vibrations of the atoms that the zero-point terms cover, with those under 50 cm⁻¹ raised to that. The spread is that of the methods with dispersion. It isn't the whole error, since tunnelling, other paths, anharmonic motion and the other atoms' entropy are left out. None is given where a barrier is too low for the theory, or from a molecule that the method binds by under 3kT. They haven't been checked against measurements, and aren't rates of growth or etching.", "tables": [{"of": "From the gas over the saddle. It's for a free site and an ideal gas at 1 Torr, and holds while adsorbed molecules mostly desorb again. None is given where they would mostly fill the site.", "rates": [{"celsius": 400, "log10_per_second": {"r²SCAN+rVV10": 3.2, "HSE06-D3(BJ)": 4.5, "rev-vdW-DF2": 3.0, "RPBE": -0.8}, "spread_in_decades": 1.5}, {"celsius": 600, "log10_per_second": {"r²SCAN+rVV10": 2.8, "HSE06-D3(BJ)": 3.8, "rev-vdW-DF2": 2.6, "RPBE": -0.3}, "spread_in_decades": 1.2}, {"celsius": 800, "log10_per_second": {"r²SCAN+rVV10": 2.6, "HSE06-D3(BJ)": 3.4, "rev-vdW-DF2": 2.5, "RPBE": 0.1}, "spread_in_decades": 0.9}, {"celsius": 1000, "log10_per_second": {"r²SCAN+rVV10": 2.5, "HSE06-D3(BJ)": 3.2, "rev-vdW-DF2": 2.4, "RPBE": 0.4}, "spread_in_decades": 0.8}]}, {"of": "From the path's start over the saddle. The molecule can desorb instead, so this doesn't rank gases by how readily they react.", "rates": [{"celsius": 400, "log10_per_second": {"r²SCAN+rVV10": 11.4, "HSE06-D3(BJ)": null, "rev-vdW-DF2": 11.2, "RPBE": null}}, {"celsius": 600, "log10_per_second": {"r²SCAN+rVV10": 11.5, "HSE06-D3(BJ)": null, "rev-vdW-DF2": 11.3, "RPBE": null}}, {"celsius": 800, "log10_per_second": {"r²SCAN+rVV10": 11.6, "HSE06-D3(BJ)": null, "rev-vdW-DF2": 11.4, "RPBE": null}}, {"celsius": 1000, "log10_per_second": {"r²SCAN+rVV10": 11.6, "HSE06-D3(BJ)": null, "rev-vdW-DF2": 11.5, "RPBE": null}}]}, {"of": "Backwards from the path's end over the saddle.", "rates": [{"celsius": 400, "log10_per_second": {"r²SCAN+rVV10": -3.1, "HSE06-D3(BJ)": -3.0, "rev-vdW-DF2": -2.0, "RPBE": -1.5}, "spread_in_decades": 1.1}, {"celsius": 600, "log10_per_second": {"r²SCAN+rVV10": 0.5, "HSE06-D3(BJ)": 0.5, "rev-vdW-DF2": 1.3, "RPBE": 1.6}, "spread_in_decades": 0.8}, {"celsius": 800, "log10_per_second": {"r²SCAN+rVV10": 2.7, "HSE06-D3(BJ)": 2.7, "rev-vdW-DF2": 3.3, "RPBE": 3.7}, "spread_in_decades": 0.6}, {"celsius": 1000, "log10_per_second": {"r²SCAN+rVV10": 4.2, "HSE06-D3(BJ)": 4.2, "rev-vdW-DF2": 4.8, "RPBE": 5.0}, "spread_in_decades": 0.6}]}]}, "notes": ["HSE06-D3(BJ)'s values are less sure, since the program warned of the surface before the step (dispersion reference change)."], "states": {"about": "All of these are r²SCAN+rVV10's, unless a key names another method. An atom's number is its place in the cell, and a bonded neighbour is any atom within about 1.3 times the sum of the covalent radii, which at a saddle can be a mere contact. Energies count from the surface before the step, with any arriving gas far away. An imaginary wavenumber is from DFT's curvature along a direction that the optimiser's model gave, so its size is a lower limit. Stiff vibrations are the harmonic ones above 1300 cm⁻¹, of the atoms around the reacting bonds alone. Bader's charges are left out where their basins were doubtful, and on a slab with covalent bonds between like atoms, where their signs can mislead. Löwdin's are on another scale, and are too positive by the electrons that their orbitals miss, as their mean shows. A slab's gap and edges are those of the whole thin slab at its k-points, surface states and underside included, so they aren't the material's own. Those points omit Γ, so they can overstate even the slab's gap, and serve only to compare states. Where a molecule has no bound empty level, its LUMO is a state of its box. The dipole is the whole cell's, and is positive where its positive end is on top.", "in_order": [{"state": "the surface before the step", "is": "a minimum", "bonded_neighbours_Å": {"Si11": "Si12 2.29, Si27 2.35, Si23 2.35", "Si12": "Si11 2.29, Si24 2.37, Si28 2.37"}, "loewdin_charges_e": {"Si11": 0.2, "Si12": -0.13, "mean of all atoms": 0.04}, "gap_eV": {"r²SCAN+rVV10": 1.12, "HSE06-D3(BJ)": 1.5}, "band_edges_from_the_vacuum_eV": {"r²SCAN+rVV10": {"highest_filled": -5.17, "lowest_empty": -4.05}, "HSE06-D3(BJ)": {"highest_filled": -5.35, "lowest_empty": -3.85}}, "dipole_e_Å": 0.07}, {"state": "the arriving gas", "is": "a molecule of SiH₂Cl₂", "lengths_Å": {"Si158–Cl159": 2.04}, "stiff_vibrations_per_cm": [2268, 2280], "bonded_neighbours_Å": {"Si158": "H161 1.47, H162 1.47, Cl159 2.04, Cl160 2.04", "Cl159": "Si158 2.04"}, "loewdin_charges_e": {"Si158": 0.97, "Cl159": -0.24, "mean of all atoms": 0.07}, "homo_lumo_gap_eV": {"r²SCAN+rVV10": 7.38, "HSE06-D3(BJ)": 8.03}}, {"state": "the path's start", "is": "a minimum", "energy_eV": -0.4, "lengths_Å": {"Si158–Si12": 3.61, "Cl159–Si11": 2.63, "Si158–Cl159": 2.1}, "stiff_vibrations_per_cm": [2289, 2323], "bonded_neighbours_Å": {"Si11": "Si12 2.36, Si27 2.36, Si23 2.36, Cl159 2.63", "Si12": "Si11 2.36, Si24 2.38, Si28 2.39", "Si158": "H162 1.47, H161 1.47, Cl160 2.04, Cl159 2.10", "Cl159": "Si158 2.10, Si11 2.63"}, "loewdin_charges_e": {"Si11": 0.25, "Si12": -0.23, "Si158": 0.94, "Cl159": -0.14, "mean of all atoms": 0.04}, "gap_eV": {"r²SCAN+rVV10": 1.46, "HSE06-D3(BJ)": 1.88}, "dipole_e_Å": 0.31}, {"state": "the saddle", "is": "a saddle", "energy_eV": -0.34, "lengths_Å": {"Si158–Si12": 2.99, "Cl159–Si11": 2.36, "Si158–Cl159": 2.18}, "angles_deg": {"Cl159–Si158–Si12": 83, "Si158–Cl159–Si11": 101}, "imaginary_wavenumber_per_cm": 59, "stiff_vibrations_per_cm": [2271, 2323], "bonded_neighbours_Å": {"Si11": "Si27 2.36, Si12 2.36, Si23 2.36, Cl159 2.36", "Si12": "Si11 2.36, Si24 2.37, Si28 2.38", "Si158": "H162 1.46, H161 1.47, Cl160 2.08, Cl159 2.18", "Cl159": "Si158 2.18, Si11 2.36"}, "loewdin_charges_e": {"Si11": 0.28, "Si12": -0.22, "Si158": 0.86, "Cl159": -0.07, "mean of all atoms": 0.04}, "gap_eV": {"r²SCAN+rVV10": 1.63, "HSE06-D3(BJ)": 2.06}, "dipole_e_Å": 0.06}, {"state": "the path's end", "is": "a minimum", "energy_eV": -2.41, "lengths_Å": {"Si158–Si12": 2.33, "Cl159–Si11": 2.08, "Si158–Cl159": 3.93}, "stiff_vibrations_per_cm": [2204, 2222], "bonded_neighbours_Å": {"Si11": "Cl159 2.08, Si27 2.37, Si23 2.37, Si12 2.41", "Si12": "Si158 2.33, Si24 2.36, Si28 2.36, Si11 2.41", "Si158": "H161 1.48, H162 1.48, Cl160 2.06, Si12 2.33", "Cl159": "Si11 2.08"}, "loewdin_charges_e": {"Si11": 0.37, "Si12": -0.03, "Si158": 0.64, "Cl159": -0.24, "mean of all atoms": 0.04}, "gap_eV": {"r²SCAN+rVV10": 1.93, "HSE06-D3(BJ)": 2.38}, "dipole_e_Å": -0.11}]}, "structures": {"about": "Positions in Å of the reacting groups and the atoms that hold them, with the vacuum along +z. The slab is periodic in its plane, so two bonded atoms may be printed a cell apart. The minima and saddles are r²SCAN+rVV10's.", "the path's start": "Si11 8.68 7.64 14.65; Si12 10.96 7.68 15.24; Si23 7.85 5.64 13.71; Si24 11.38 5.84 13.80; Si27 7.80 9.63 13.75; Si28 11.40 9.54 13.81; Si158 9.01 6.83 18.16; Cl159 7.45 7.61 16.97; Cl160 8.10 6.17 19.86; H161 9.59 5.70 17.43; H162 9.90 7.95 18.48", "the saddle": "Si11 8.61 7.64 14.71; Si12 10.92 7.68 15.18; Si23 7.84 5.64 13.72; Si24 11.39 5.82 13.79; Si27 7.79 9.63 13.75; Si28 11.41 9.55 13.80; Si158 9.86 7.42 17.97; Cl159 7.94 7.64 16.98; Cl160 9.06 7.21 19.88; H161 10.45 6.11 17.71; H162 10.57 8.70 18.06", "the path's end": "Si11 8.39 7.63 14.94; Si12 10.80 7.68 14.98; Si23 7.83 5.67 13.73; Si24 11.39 5.76 13.75; Si27 7.79 9.60 13.77; Si28 11.42 9.61 13.79; Si158 11.53 7.49 17.19; Cl159 7.61 7.61 16.87; Cl160 10.97 9.16 18.27; H161 10.93 6.30 17.83; H162 13.01 7.39 17.25"}, "run_times": ["relaxations with the learned potential PET-MAD and D3(BJ) (157 atoms): 48 s on 8 vCPUs (AMD EPYC).", "search for the step's paths with the learned potential PET-MAD and D3(BJ) (162 atoms): 2,570 s on 16 vCPUs (AMD EPYC).", "r²SCAN+rVV10 relaxation in our DFT code, with the learned potential PET-MAD choosing the steps, 5 runs (157 to 162 atoms): 52 to 169 s each on 16 vCPUs (AMD EPYC).", "r²SCAN+rVV10 single point in our DFT code, with a search for lower electronic states, 8 runs (157 to 162 atoms): 77 to 164 s each on 16 vCPUs (AMD EPYC).", "r²SCAN+rVV10 relaxation of a molecule in our DFT code, with the learned potential PET-MAD choosing the steps (5 atoms): 17 s on 8 vCPUs (AMD EPYC).", "r²SCAN+rVV10 single point of a molecule in our DFT code, with a search for lower electronic states (5 atoms): 21 s on 8 vCPUs (AMD EPYC).", "r²SCAN+rVV10 search for saddles and their ends in our DFT code, with the learned potential PET-MAD choosing the steps (162 atoms): 962 s on 16 vCPUs (AMD EPYC).", "rev-vdW-DF2 single point of a molecule in our DFT code, with a search for lower electronic states (5 atoms): 11 s on 8 vCPUs (AMD EPYC).", "RPBE single point of a molecule in our DFT code, with a search for lower electronic states (5 atoms): 7 s on 8 vCPUs (AMD EPYC).", "HSE06-D3(BJ) single point of a molecule in our DFT code, with a search for lower electronic states (5 atoms): 16 s on 8 vCPUs (AMD EPYC).", "rev-vdW-DF2 single point in our DFT code, with a search for lower electronic states (157 atoms): 65 s on 16 vCPUs (AMD EPYC).", "RPBE single point in our DFT code, with a search for lower electronic states (157 atoms): 48 s on 16 vCPUs (AMD EPYC).", "HSE06-D3(BJ) single point in our DFT code, with a search for lower electronic states (157 atoms): 23 s on one H200.", "rev-vdW-DF2 single points on 3 structures in our DFT code, with a search for lower electronic states (162 atoms): 183 s on 16 vCPUs (AMD EPYC).", "RPBE single points on 3 structures in our DFT code, with a search for lower electronic states (162 atoms): 139 s on 16 vCPUs (AMD EPYC).", "HSE06-D3(BJ) single points on 3 structures in our DFT code, with a search for lower electronic states (162 atoms): 70 s on one H200.", "r²SCAN+rVV10 force constants by finite differences in our DFT code, 4 runs (157 to 162 atoms): 476 to 1,083 s each on 16 vCPUs (AMD EPYC).", "r²SCAN+rVV10 force constants by finite differences in our DFT code (5 atoms): 58 s on 8 vCPUs (AMD EPYC)."]}